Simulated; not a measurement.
{"formula": "Zn2MnTa2O8", "space_group": "C2/c", "property": "barrier to an ion's migration", "of": {"ion": "Zn", "charge": 2, "mechanism": "interstitial", "path": "the easiest"}, "method": {"name": "HSE06 in a supercell, on paths from nudged elastic bands in the learned potential PET-OMat", "program": "The DFT code, with UPET 0.3.1 and ASE 3.30 for the paths", "known_error": "In our tests on 21 barriers of charged defects in insulators, nearly all of them vacancies, HSE06 missed the measured one by 0.16 eV on average and was too low in 17, where r²SCAN missed by 0.13 eV; none of those tests was on a magnet."}, "notes": ["The barrier is the least energy, above the lowest form of one isolated interstitial, at which the hops that were found join into an endless path. The energy to make the interstitial, its binding to other defects, and zero-point motion are left out.", "The potential's own figures and the hops' lengths come from structures that the learned potential PET-OMat relaxed and DFT didn't. The potential was trained on PBE, and has no notion of charge.", "HSE06 samples the supercell's whole zone with one special k-point.", "The search follows a limited number of forms and hops, and can miss a lower path.", "Fixed settings of the search for hops, unless a run says otherwise: BFGS relaxes the defect's forms to 0.015 eV/Å or for 150 steps, whichever comes first. Each hop is first relaxed halfway along, in up to 5 of the roomiest ways past the atoms in between. Only hops that may bear on a barrier, and a few more, get a band, by one of those ways. Another way gets one only if its middle lies below that band's top, so a lower way can be missed. A band starts with 5 to 9 images between its ends, and has springs of 1 eV/Å² and the improved tangent. FIRE moves it to 0.3 eV/Å or for 25 steps, and then, with its top image climbing and looser limits for the others, to 0.04 eV/Å or for 80 steps. A band that passes a resting place is split there. A top image that hasn't settled is then moved on its own, by BFGS. A hop is given up if its ends relax to other places, if over 0.12 eV/Å is left on its top image, or if an atom jumps over 2.2 Å between images. In a larger cell BFGS relaxes each form and saddle to 0.01 eV/Å or for 110 steps, with a saddle kept from moving along its unstable mode, or along its band if none is found. It counts as lost there if its fastest atom's distance to one of its 4 nearest neighbours changes by over 0.3 Å. Any band still running 120 minutes into the search is stopped, and so is any relaxation at 180 minutes.", "Fixed settings of the denser bands in PET-OMat: up to 12 hops that still have no saddle, and may decide the easiest path or the barrier that was asked for, get such bands from two starts, and keep the lower. Those have 7 to 35 images between their ends, whatever number the run has set, and springs of 5 eV/Å². FIRE moves them whole for up to 250 steps, and only then do their top images climb, by BFGS. They are given up 220 minutes into the search, and in this potential the search's other two limits on time are 180 minutes longer than usual.", "Fixed settings of DFT's correction of a hop: it takes up to 10 quasi-Newton steps, which start from the potential's force constants and move no atom over 0.2 Å. They end once the next is predicted to change the energy by under 0.02 eV, or 0.06 after the last that is allowed, and that change is added. A saddle whose first forces reach 0.15 eV/Å (rms) is also tested by a step off it, if any step is left. HSE06 takes its own such steps after the semilocal functional's, from that one's geometry and force constants wherever it has settled the cell.", "The values leave out spin–orbit coupling.", "The remaining notes are on the crystal's structure and ground state.", "In our tests on oxides of divalent Mn or Ni, the gap in r²SCAN with a U was mostly too narrow, by up to 1.8 eV.", "r²SCAN+U can choose the wrong magnetic order, or give one to a crystal that really has none."], "caution": "Some of these results are doubtful; see the notes after them.", "structure": {"cell": {"a": 19.35, "b": 5.911, "c": 5.243, "beta": 90.22}, "sites": [["Zn", "8f", 0.22, 0.1522, 0.2341], ["Mn", "4e", 0, 0.156, 0.25], ["Ta", "8f", 0.1173, 0.3404, 0.7339], ["O", "8f", 0.0609, 0.1254, 0.5935], ["O", "8f", 0.0718, 0.3908, 0.0656], ["O", "8f", 0.1805, 0.396, 0.4354], ["O", "8f", 0.1941, 0.1466, 0.8649]], "relaxed_in": "r²SCAN+U (U = 1.7 eV on Mn)", "starting_structure": "a measured one from the Crystallography Open Database"}, "values": {"barrier_eV": 0.87, "path_crosses_the_crystal": "along c", "hops_calculated_in_DFT": [{"between": "form A and form A", "length_Å": 2.79, "direction": "in the bc plane", "saddle_above_the_lowest_form_eV": 0.87}, {"between": "form B and form B", "length_Å": 2.9, "direction": "in the bc plane", "saddle_above_the_lowest_form_eV": 1.39}], "energy_above_the_lowest_form_eV": {"form A": 0.0, "form B": 0.16}, "neighbours_of_the_moving_ion": {"at_the_limiting_saddle": "2 O at 1.83 Å, 2 more O at 2.21 Å and 2 Mn at 2.65 Å", "nearest_other_atom_there": "O at 2.70 Å", "nearest_O_there_had_they_not_moved": "1.57 Å"}, "by_the_learned_potential_alone": {"barrier_without_size_correction_eV": 0.86, "energies_along_the_limiting_hop_without_size_correction_eV": [0.0, 0.28, 0.69, 0.86, 0.65, 0.23, 0.01], "limiting_hop_bows_by_Å": 0.0}}, "ground_state": {"method": "r²SCAN+U", "program": "dft", "energy_above_hull_meV_per_atom": 8, "magnetic_order": "antiferromagnetic"}, "notes_on_the_results": {"notes": ["Those differ slightly, which adds to the error of any difference between the runs, and can by itself fail a check.", "The supercell has 104 atoms and repeats every 7.9 Å, with the crystal's lattice held. The interstitial is made by adding Zn²⁺, against a uniform background charge, so no polaron goes with it. The lattice is r²SCAN+U's, and HSE06's own could give another barrier. The potential has no notion of charge, so its own energies may be those of another charge.", "As the potential relaxes it in this supercell, without DFT, the interstitial can rest in several forms. Form A is at (0.00, 0.58, 0.25), with 6 O at 2.07 to 2.11 Å, 2 Ta at 2.65 Å and 3 Mn at 2.77 to 3.02 Å. Form B, which is 0.14 eV higher, is at (0.38, 0.61, 0.26), with 6 O at 2.00 to 2.32 Å, 1 Mn at 2.68 Å, 4 Ta at 2.85 to 3.26 Å and 1 Zn at 2.47 Å.", "The barrier isn't corrected for the strain between the defect and its periodic copies, which is often worth 0.1 eV. The potential's correction, from a cell of 312 atoms (11.8 Å), wasn't applied, since its energies shift there against each other by up to 0.44 eV, which is more than strain would explain, so the cell's size may matter more than usual. With the larger cell's energies, the potential's own barrier would go from 0.86 to 0.81 eV. No elastic band was run there, and its forms and saddles were only relaxed again, so one of them may have turned into another.", "For comparison, r²SCAN+U by the DFT code puts the limiting saddle 0.87 eV above the same form of the interstitial, in the same supercell, where HSE06 has 0.87.", "The supercell's net moment is 0.0 μB with the interstitial at rest, and 0.0 at the saddle. Each was started from one pattern of spins, and other states of the spins or orbitals, which weren't searched, could shift the barrier.", "On the interstitial as r²SCAN+U had relaxed it, HSE06 found forces of 0.18 eV/Å (rms), and took 1 step, which moved atoms by up to 0.08 Å. On the saddle as r²SCAN+U had relaxed it, HSE06 found forces of 0.18 eV/Å (rms), and took 1 step, which moved atoms by up to 0.04 Å.", "Of 21 candidate hops, the potential has a finished band for 18. With no correction for the cell's size, it has the limiting hop's top at 0.86 eV. The lowest hops that this calculation left to the potential are one from form B to form B, of 4.64 Å along a, with its top at 1.31 eV; one from form A to form B, of 3.65 Å, at 1.36 eV; one from form B to form B, in which 2 atoms move together, by 4.22 and 1.96 Å, at 2.44 eV. Those with no finished band include one from form A to form B, of 3.87 Å, whose roughly relaxed middle lies at 1.00 eV.", "To the potential this lattice is squeezed, with a mean pressure of 5.8 GPa, which can shift its own values. PET-OMat learned the oxides and fluorides of Mn with a Hubbard U. PET-OMat takes no spins as input, and learned mostly from parallel ones.", "In the supercell the potential has 0.86 eV for the saddle that limits its own easiest path, and on the same structures, with no atom moved, a second potential, MACE-MPA-0, has 0.74 eV."]}, "run_times": {"this_property": ["PBEsol+U single point (26 atoms, 9 k-points, spin-polarised): 9 s on 4 vCPUs (AMD EPYC).", "HSE06 single point, 6 runs (spin-polarised): from 1.7 min (26 atoms, 9 k-points) to 17 min (105 atoms, 1 k-point, charged cell) on 16 vCPUs (AMD EPYC), summing to 64 min.", "r²SCAN+U single point (26 atoms, 9 k-points, spin-polarised): 11 s on 4 vCPUs (AMD EPYC).", "r²SCAN+U single point, 10 runs (105 atoms, 1 k-point, spin-polarised, charged cell): 22 to 30 s each on 16 vCPUs (AMD EPYC), summing to 4.3 min.", "The learned potential PET-OMat, relaxations and nudged elastic bands for an interstitial's hops, then single points of the smaller cell in MACE-MPA-0 (105 atoms, at least 18 paths, minima and saddles relaxed again with 313 atoms): 4.1 h on 16 vCPUs (AMD EPYC).", "The learned potential PET-OMat, finite-difference Hessian to precondition DFT's steps, 4 runs (105 atoms): 73 s to 2.2 min each on 4 vCPUs, summing to 7.6 min.", "HSE06 single point, 8 runs (105 atoms, 1 k-point, spin-polarised, charged cell): 2.7 to 3.2 min each on 16 vCPUs (AMD EPYC), summing to 23 min.", "Together these used 91 vCPU-hours."]}}